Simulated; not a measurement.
{"material": "amorphous Ge₇₃Ga₁₈Ta₉ oxide", "family": "optical oxide films and glasses", "design": {"base": "Ge", "second": "Ta", "second_percent": 9, "third": "Ga", "third_percent": 18, "fourth": null, "fourth_percent": 0}, "nominal_atomic_percent": {"Ga": 6.09, "Ge": 24.7, "O": 66.16, "Ta": 3.05}, "method": "One cell of this glass, which learned potentials quenched from the melt and DFT then relaxed. One cell's values scatter about the glass's. Springs kept the hot anions from pairing. So fast a quench leaves more disorder than a real glass has, and the composition may really crystallise or unmix. VASP then calculated the cells in r²SCAN+rVV10 at one k-point, without spin. A cell counts as relaxed if no force is over 0.15 eV/Å. A learned potential proposes how the ions follow a strain or a field, and directions in which it slides are pinned. That can leave one cell's modulus a fifth too high. The moduli are Voigt's averages, an upper bound. Neighbours are counted within 1.32 times the cation's usual distance to its three nearest anions, and their means are over the cations. The mean bond length averages each kind of bond's median. The formation energy is from the elements' crystals and molecules, whose runs had their own cutoff and k-meshes, with no correction. The electrons' responses are plain r²SCAN's. The spectrum is of independent electrons on a finer mesh, with the empty bands raised by HSE06's shift. Tauc's line is fitted where α is 30,000 to 200,000 per cm, and no gap is given where it ends well below the cells' lowest transitions. The index is at 633 nm, from ε∞ in a finite field, with that spectrum's dispersion.", "check_against_measurements": {"summary": "Against measurements on dense films and bulk glasses of oxides and oxynitrides, this method's mean error, and its root-mean-square error in a change, were: density 1% low and 5% (45 cases); Young's modulus 18% low and 21% (29 cases); index 1% high and 3% (34 cases); dielectric constant κ 3% low and 37% (76 cases); Tauc gap 13% low and 23% (31 cases, and 1 with no value). Over amorphous materials of all sorts, they were 1% high and 2% for 50 bond lengths, and 1% high and 13% for 53 coordination numbers. No formation energy or thermal conductivity was compared.", "properties": {"density": {"bar": "met", "least_change_taken_as_resolved": "12%"}, "Young's modulus": {"bar": "missed, with an error in a change of 21% (23% among films), against a bar of 11% and 64% for predicting no change", "least_change_taken_as_resolved": "26%"}, "refractive index": {"bar": "missed, with an error in a change of 4.1% among films, against a bar of 3.5% and 19% for predicting no change", "least_change_taken_as_resolved": "7%"}, "dielectric constant κ": {"bar": "missed, with an error in a change of 37% (45% among films), against a bar of 15% and 90% for predicting no change", "least_change_taken_as_resolved": "57%"}, "Tauc gap": {"bar": "missed, with an error in a change of 23%, against a bar of 9% and 39% for predicting no change", "least_change_taken_as_resolved": "26%"}, "mean bond length": {"bar": "missed, with an error in a change of 2.7% among films, against a bar of 2% and 22% for predicting no change", "least_change_taken_as_resolved": "4%"}, "mean coordination number": {"bar": "missed, with an error in a change of 13% (15% among films), against a bar of 10% and 69% for predicting no change", "least_change_taken_as_resolved": "17%"}}}, "atoms_in_the_cell": {"Ga": 7, "Ge": 24, "O": 66, "Ta": 3}, "density_g_per_cm3": 4.478, "youngs_modulus_gpa": 57.008, "mean_coordination": 4.324, "mean_bond_length_angstrom": 1.796, "formation_energy_ev_per_atom": -1.869, "bulk_modulus_gpa": 39.572, "shear_modulus_gpa": 22.624, "failures": [], "structure_from_the_learned_potential": {"cubic_cell_side_angstrom": 11.285, "positions_angstrom": {"Ga": [[10.121, 5.152, 5.953], [10.986, 3.085, 2.617], [9.709, 7.009, 8.234], [8.497, 3.835, 8.522], [2.872, 10.943, 9.397], [6.529, 6.804, 8.058], [5.677, 8.572, 5.141]], "Ge": [[1.133, 0.332, 2.42], [5.911, 8.417, 10.963], [7.851, 0.815, 7.275], [8.269, 7.385, 5.433], [8.546, 3.606, 1.318], [1.172, 8.398, 6.842], [5.129, 0.084, 0.4], [6.425, 1.84, 2.838], [8.51, 2.464, 5.327], [9.007, 9.129, 0.795], [3.707, 6.497, 6.666], [5.22, 3.955, 7.912], [4.672, 10.966, 6.838], [5.898, 5.913, 4.023], [2.871, 2.197, 0.441], [0.281, 10.344, 10.787], [1.137, 5.513, 1.347], [9.075, 1.386, 10.192], [1.947, 0.008, 5.562], [9.19, 0.554, 1.755], [4.779, 3.145, 5.09], [5.978, 2.885, 10.675], [9.732, 6.411, 0.118], [1.409, 6.451, 4.589]], "O": [[7.714, 2.85, 9.961], [0.928, 3.35, 3.871], [0.212, 6.396, 0.142], [5.309, 2.699, 6.692], [9.299, 3.763, 2.867], [5.597, 5.062, 2.516], [11.085, 8.065, 7.825], [8.107, 7.378, 7.262], [9.985, 3.407, 5.434], [2.847, 5.484, 0.941], [10.013, 2.663, 9.202], [7.542, 5.98, 4.631], [9.054, 6.913, 9.89], [5.272, 7.488, 3.75], [8.025, 1.039, 2.951], [4.358, 10.609, 8.492], [3.095, 6.245, 5.032], [0.695, 5.226, 5.711], [9.198, 7.473, 1.389], [5.208, 4.84, 5.206], [8.813, 0.775, 5.772], [7.478, 8.856, 5.057], [3.449, 0.63, 11.064], [7.932, 2.667, 7.126], [6.734, 4.927, 8.14], [0.872, 3.367, 7.658], [1.607, 9.756, 9.865], [1.525, 10.11, 6.77], [9.482, 2.235, 0.668], [9.614, 5.149, 7.746], [6.37, 0.099, 6.743], [3.482, 0.734, 6.047], [2.138, 1.705, 1.941], [1.798, 2.907, 10.531], [1.014, 6.289, 2.923], [6.877, 2.95, 1.398], [5.357, 7.201, 6.609], [1.858, 0.965, 8.572], [0.991, 8.04, 5.127], [3.031, 3.315, 5.501], [9.896, 6.839, 5.327], [5.948, 4.698, 10.89], [4.771, 9.738, 11.21], [4.83, 2.28, 3.588], [5.959, 7.89, 9.339], [3.923, 5.138, 7.758], [6.111, 1.106, 10.711], [7.072, 2.821, 4.406], [4.433, 9.678, 5.69], [7.31, 9.147, 0.374], [2.572, 7.538, 7.491], [4.317, 3.156, 0.636], [1.766, 10.862, 3.852], [5.515, 0.433, 2.05], [0.442, 3.951, 1.224], [5.175, 7.096, 0.59], [9.461, 10.128, 2.16], [8.514, 0.349, 8.785], [4.887, 2.935, 9.26], [0.953, 10.473, 1.146], [10.812, 1.159, 2.582], [8.791, 4.928, 0.252], [8.645, 0.096, 0.106], [0.83, 1.338, 5.768], [11.004, 0.692, 10.214], [10.24, 9.226, 10.799]], "Ta": [[1.236, 3.178, 5.676], [0.718, 2.257, 9.142], [4.74, 5.322, 0.891]]}}, "structure_relaxed_by_dft": {"cubic_cell_side_angstrom": 11.24, "positions_angstrom": {"Ga": [[10.078, 5.149, 5.918], [10.94, 3.085, 2.632], [9.676, 7.007, 8.196], [8.467, 3.824, 8.501], [2.87, 10.888, 9.357], [6.521, 6.77, 8.015], [5.658, 8.553, 5.093]], "Ge": [[1.129, 0.318, 2.414], [5.856, 8.361, 10.92], [7.851, 0.788, 7.237], [8.261, 7.391, 5.379], [8.507, 3.59, 1.31], [1.191, 8.384, 6.827], [5.096, 0.045, 0.407], [6.371, 1.82, 2.829], [8.469, 2.456, 5.292], [8.941, 9.117, 0.789], [3.71, 6.459, 6.622], [5.205, 3.919, 7.901], [4.67, 10.929, 6.804], [5.896, 5.879, 4.015], [2.848, 2.194, 0.438], [0.278, 10.283, 10.727], [1.107, 5.507, 1.319], [9.043, 1.369, 10.164], [1.959, 0.019, 5.538], [9.16, 0.544, 1.789], [4.793, 3.123, 5.083], [5.959, 2.848, 10.66], [9.658, 6.401, 0.101], [1.401, 6.456, 4.555]], "O": [[7.679, 2.806, 9.934], [0.962, 3.39, 3.847], [0.187, 6.396, 0.107], [5.301, 2.651, 6.689], [9.234, 3.758, 2.874], [5.592, 4.997, 2.526], [11.049, 8.073, 7.808], [8.084, 7.388, 7.211], [9.948, 3.4, 5.389], [2.817, 5.434, 0.934], [9.97, 2.667, 9.167], [7.546, 5.95, 4.62], [8.955, 6.894, 9.831], [5.271, 7.453, 3.702], [7.989, 1.054, 2.975], [4.376, 10.572, 8.464], [3.095, 6.227, 4.978], [0.706, 5.236, 5.701], [9.112, 7.447, 1.382], [5.199, 4.83, 5.222], [8.813, 0.765, 5.727], [7.467, 8.861, 4.985], [3.416, 0.617, 11.029], [7.917, 2.642, 7.096], [6.731, 4.891, 8.116], [0.848, 3.384, 7.622], [1.6, 9.685, 9.8], [1.548, 10.098, 6.776], [9.446, 2.208, 0.681], [9.583, 5.145, 7.715], [6.381, 0.056, 6.685], [3.491, 0.758, 6.016], [2.095, 1.719, 1.935], [1.791, 2.933, 10.49], [0.972, 6.302, 2.892], [6.84, 2.911, 1.376], [5.358, 7.177, 6.558], [1.866, 0.974, 8.536], [1.014, 8.056, 5.101], [3.045, 3.33, 5.51], [9.894, 6.848, 5.283], [5.924, 4.679, 10.85], [4.691, 9.666, 11.163], [4.774, 2.263, 3.571], [5.897, 7.833, 9.296], [3.93, 5.128, 7.756], [6.088, 1.06, 10.675], [6.998, 2.815, 4.405], [4.391, 9.64, 5.656], [7.234, 9.135, 0.378], [2.576, 7.495, 7.466], [4.312, 3.121, 0.658], [1.792, 10.803, 3.832], [5.487, 0.396, 2.058], [0.376, 3.956, 1.201], [5.145, 7.055, 0.623], [9.415, 10.067, 2.187], [8.504, 0.322, 8.755], [4.855, 2.901, 9.249], [0.944, 10.423, 1.133], [10.767, 1.149, 2.618], [8.747, 4.893, 0.217], [8.625, 0.065, 0.132], [0.831, 1.347, 5.725], [10.969, 0.692, 10.174], [10.188, 9.166, 10.749]], "Ta": [[1.248, 3.194, 5.661], [0.714, 2.261, 9.104], [4.716, 5.275, 0.907]]}}, "run_times": ["melt and quench on the learned potential PET-MAD-S 1.6 (with VASP's single points, to correct its pressure), 6 runs (98 to 103 atoms): 9,445 to 12,781 s each on 4 vCPUs (AMD EPYC, Intel Xeon).", "r²SCAN+rVV10 relaxation in VASP, 6 runs (98 to 103 atoms): 656 to 3,853 s each on 16 vCPUs (AMD EPYC, Intel Xeon).", "r²SCAN response to a field in VASP, 4 runs (98 to 103 atoms): 1,637 to 4,235 s each on 16 vCPUs (AMD EPYC, Intel Xeon).", "r²SCAN+rVV10 force constants in VASP, 4 runs (98 to 103 atoms): 1,333 to 1,620 s each on 16 vCPUs (AMD EPYC, Intel Xeon).", "r²SCAN+rVV10 elastic constants in VASP, 6 runs (98 to 103 atoms): 1,656 to 2,595 s each on 16 vCPUs (AMD EPYC, Intel Xeon).", "HSE06 levels in VASP, 4 runs (98 to 103 atoms): 287 to 586 s each on 16 vCPUs (AMD EPYC, Intel Xeon).", "r²SCAN optical spectrum in VASP, 4 runs (98 to 103 atoms): 843 to 1,729 s each on 16 vCPUs (AMD EPYC, Intel Xeon).", "r²SCAN response to a field in VASP (again, by damped steps, as the Born charges had missed their sum rule), 2 runs (98 atoms): 2,666 to 4,863 s each on 16 vCPUs (AMD EPYC, Intel Xeon)."]}